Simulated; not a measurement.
{"material": "amorphous Hf₄₉Si₃₉Zr₁₂ oxide", "family": "amorphous high-κ oxides", "design": {"base": "Hf", "second": "Zr", "second_percent": 12, "third": "Si", "third_percent": 39, "fourth": null, "fourth_percent": 0, "nitrogen": 0}, "nominal_atomic_percent": {"Hf": 16.33, "O": 66.67, "Si": 13.0, "Zr": 4.0}, "method": "One cell of this glass, which learned potentials quenched from the melt and DFT then relaxed. One cell's values scatter about the glass's. Springs kept the hot anions from pairing. So fast a quench leaves more disorder than a real glass has, and the composition may really crystallise or unmix. VASP then calculated the cells in r²SCAN+rVV10 at one k-point, without spin. A cell counts as relaxed if no force is over 0.15 eV/Å. A learned potential proposes how the ions follow a strain or a field, and directions in which it slides are pinned. That can leave one cell's modulus a fifth too high. The moduli are Voigt's averages, an upper bound. Neighbours are counted within 1.32 times the cation's usual distance to its three nearest anions, and their means are over the cations. The mean bond length averages each kind of bond's median. The formation energy is from the elements' crystals and molecules, whose runs had their own cutoff and k-meshes, with no correction. The electrons' responses are plain r²SCAN's. The spectrum is of independent electrons on a finer mesh, with the empty bands raised by HSE06's shift. Tauc's line is fitted where α is 30,000 to 200,000 per cm, and no gap is given where it ends well below the cells' lowest transitions. The index is at 633 nm, from ε∞ in a finite field, with that spectrum's dispersion.", "check_against_measurements": {"summary": "Against measurements on dense films and bulk glasses of oxides and oxynitrides, this method's mean error, and its root-mean-square error in a change, were: density 1% low and 5% (45 cases); Young's modulus 18% low and 21% (29 cases); index 1% high and 3% (34 cases); dielectric constant κ 3% low and 37% (76 cases); Tauc gap 13% low and 23% (31 cases, and 1 with no value). Over amorphous materials of all sorts, they were 1% high and 2% for 50 bond lengths, and 1% high and 13% for 53 coordination numbers. No formation energy or thermal conductivity was compared.", "properties": {"density": {"bar": "met", "least_change_taken_as_resolved": "12%"}, "Young's modulus": {"bar": "missed, with an error in a change of 21% (23% among films), against a bar of 11% and 64% for predicting no change", "least_change_taken_as_resolved": "26%"}, "refractive index": {"bar": "missed, with an error in a change of 4.1% among films, against a bar of 3.5% and 19% for predicting no change", "least_change_taken_as_resolved": "7%"}, "dielectric constant κ": {"bar": "missed, with an error in a change of 37% (45% among films), against a bar of 15% and 90% for predicting no change", "least_change_taken_as_resolved": "57%"}, "Tauc gap": {"bar": "missed, with an error in a change of 23%, against a bar of 9% and 39% for predicting no change", "least_change_taken_as_resolved": "26%"}, "mean bond length": {"bar": "missed, with an error in a change of 2.7% among films, against a bar of 2% and 22% for predicting no change", "least_change_taken_as_resolved": "4%"}, "mean coordination number": {"bar": "missed, with an error in a change of 13% (15% among films), against a bar of 10% and 69% for predicting no change", "least_change_taken_as_resolved": "17%"}}}, "atoms_in_the_cell": {"Hf": 17, "O": 68, "Si": 13, "Zr": 4}, "density_g_per_cm3": 6.106, "youngs_modulus_gpa": 99.967, "mean_coordination": 5.5, "mean_bond_length_angstrom": 1.974, "formation_energy_ev_per_atom": -3.386, "static_dielectric_constant": 12.159, "refractive_index": 1.865, "tauc_gap_ev": 5.785, "bulk_modulus_gpa": 68.433, "shear_modulus_gpa": 39.779, "electronic_dielectric_constant": 3.397, "hse06_gap_between_levels_at_gamma_ev": 5.603, "failures": [], "structure_from_the_learned_potential": {"cubic_cell_side_angstrom": 10.964, "positions_angstrom": {"Hf": [[0.161, 10.925, 4.755], [9.016, 8.514, 5.124], [7.382, 5.752, 5.912], [7.621, 0.255, 7.403], [8.151, 7.939, 8.314], [2.491, 10.364, 2.149], [6.453, 10.138, 10.548], [2.036, 0.475, 9.925], [2.793, 4.91, 5.227], [8.808, 5.112, 2.997], [4.361, 3.869, 7.924], [5.721, 3.401, 3.357], [2.647, 1.596, 5.314], [10.455, 5.669, 7.174], [1.537, 9.221, 7.231], [7.63, 4.526, 8.699], [7.97, 0.031, 3.114]], "O": [[3.006, 8.768, 3.073], [0.715, 10.141, 8.955], [5.951, 10.1, 4.33], [3.104, 3.18, 6.489], [10.379, 5.529, 1.546], [8.035, 5.206, 10.746], [9.063, 6.355, 4.509], [9.108, 7.177, 6.722], [6.124, 4.339, 7.14], [4.315, 0.348, 6.102], [0.666, 6.372, 10.574], [5.553, 5.636, 1.206], [3.162, 10.744, 8.384], [0.856, 7.154, 7.51], [9.76, 3.299, 9.263], [2.793, 8.254, 8.752], [6.997, 7.723, 5.143], [7.171, 4.553, 4.296], [4.181, 0.396, 1.992], [4.575, 1.965, 8.283], [9.504, 0.756, 8.104], [9.665, 0.652, 2.349], [3.296, 5.605, 7.172], [9.798, 8.221, 9.433], [5.813, 0.986, 0.053], [1.525, 0.147, 6.281], [8.347, 6.794, 1.864], [5.837, 10.689, 8.271], [0.424, 9.79, 2.951], [7.605, 8.12, 0.079], [2.178, 6.597, 4.418], [3.264, 4.497, 9.567], [0.708, 3.763, 0.038], [0.481, 4.65, 5.711], [8.709, 4.571, 6.86], [7.934, 9.945, 9.201], [7.189, 10.031, 1.478], [1.947, 0.609, 3.7], [5.048, 8.86, 10.219], [2.215, 5.179, 1.545], [6.123, 8.04, 2.605], [10.876, 9.145, 5.803], [8.054, 9.368, 6.796], [4.501, 1.893, 4.337], [6.646, 1.464, 3.541], [3.409, 6.839, 10.622], [4.431, 4.607, 4.2], [7.294, 3.897, 1.855], [0.786, 4.638, 8.452], [4.701, 3.05, 1.537], [2.729, 9.578, 0.124], [8.464, 8.922, 3.142], [1.891, 3.342, 4.168], [9.98, 9.382, 0.75], [1.06, 1.993, 9.115], [5.949, 4.154, 10.124], [0.109, 1.95, 5.256], [3.252, 1.674, 10.895], [4.608, 7.603, 4.674], [10.129, 3.75, 3.554], [6.688, 1.165, 5.981], [9.05, 10.698, 4.821], [7.576, 2.301, 8.643], [9.15, 1.025, 10.591], [0.876, 0.223, 0.799], [2.712, 8.802, 5.762], [9.256, 5.953, 8.94], [6.895, 6.45, 7.995]], "Si": [[0.436, 3.412, 9.46], [9.012, 1.858, 9.231], [6.7, 4.693, 0.546], [3.513, 8.431, 10.231], [4.541, 1.521, 0.882], [0.295, 3.42, 4.622], [7.546, 8.287, 1.796], [3.036, 7.941, 4.458], [0.804, 5.214, 0.776], [4.489, 0.463, 7.758], [10.637, 10.504, 1.701], [5.885, 8.406, 4.159], [5.592, 0.741, 4.861]], "Zr": [[3.867, 4.897, 0.483], [2.22, 6.245, 8.822], [9.439, 6.784, 10.942], [9.924, 10.198, 9.832]]}}, "structure_relaxed_by_dft": {"cubic_cell_side_angstrom": 10.969, "positions_angstrom": {"Hf": [[0.167, 10.924, 4.761], [9.031, 8.497, 5.126], [7.375, 5.74, 5.921], [7.65, 0.243, 7.381], [8.14, 7.941, 8.315], [2.494, 10.367, 2.146], [6.481, 10.159, 10.545], [2.039, 0.472, 9.921], [2.789, 4.914, 5.241], [8.81, 5.127, 2.997], [4.362, 3.877, 7.942], [5.73, 3.403, 3.364], [2.639, 1.605, 5.316], [10.455, 5.68, 7.178], [1.541, 9.229, 7.234], [7.643, 4.518, 8.7], [7.974, 0.034, 3.125]], "O": [[3.004, 8.768, 3.067], [0.72, 10.141, 8.957], [5.953, 10.1, 4.329], [3.108, 3.193, 6.491], [10.372, 5.532, 1.538], [8.029, 5.224, 10.737], [9.09, 6.364, 4.504], [9.091, 7.163, 6.722], [6.126, 4.343, 7.133], [4.315, 0.353, 6.101], [0.675, 6.372, 10.574], [5.567, 5.638, 1.208], [3.174, 10.746, 8.389], [0.855, 7.16, 7.517], [9.748, 3.294, 9.295], [2.799, 8.262, 8.751], [7.004, 7.711, 5.141], [7.181, 4.565, 4.286], [4.186, 0.4, 2.008], [4.566, 1.971, 8.283], [9.521, 0.756, 8.123], [9.674, 0.652, 2.36], [3.307, 5.61, 7.185], [9.798, 8.227, 9.421], [5.822, 0.993, 0.059], [1.524, 0.151, 6.293], [8.352, 6.808, 1.856], [5.861, 10.709, 8.264], [0.423, 9.786, 2.956], [7.614, 8.143, 0.069], [2.165, 6.608, 4.443], [3.26, 4.505, 9.583], [0.714, 3.771, 0.044], [0.485, 4.644, 5.72], [8.716, 4.57, 6.867], [7.945, 9.941, 9.179], [7.193, 10.043, 1.484], [1.954, 0.594, 3.711], [5.064, 8.891, 10.206], [2.215, 5.198, 1.562], [6.124, 8.042, 2.602], [10.882, 9.145, 5.819], [8.05, 9.349, 6.788], [4.498, 1.902, 4.343], [6.646, 1.472, 3.545], [3.421, 6.854, 10.624], [4.435, 4.604, 4.219], [7.3, 3.894, 1.848], [0.775, 4.638, 8.457], [4.707, 3.052, 1.547], [2.736, 9.587, 0.121], [8.46, 8.93, 3.152], [1.895, 3.35, 4.163], [9.97, 9.379, 0.757], [1.057, 1.995, 9.123], [5.948, 4.153, 10.115], [0.123, 1.947, 5.245], [3.254, 1.659, 10.903], [4.607, 7.6, 4.675], [10.133, 3.762, 3.556], [6.691, 1.159, 5.979], [9.055, 10.696, 4.834], [7.572, 2.296, 8.636], [9.103, 0.995, 10.604], [0.873, 0.203, 0.791], [2.718, 8.829, 5.756], [9.266, 5.958, 8.94], [6.899, 6.434, 8.01]], "Si": [[0.426, 3.415, 9.471], [8.997, 1.85, 9.25], [6.706, 4.686, 0.537], [3.529, 8.446, 10.227], [4.545, 1.524, 0.892], [0.299, 3.426, 4.618], [7.547, 8.302, 1.794], [3.035, 7.949, 4.46], [0.804, 5.221, 0.786], [4.501, 0.464, 7.759], [10.64, 10.501, 1.706], [5.889, 8.402, 4.161], [5.585, 0.74, 4.86]], "Zr": [[3.868, 4.923, 0.493], [2.218, 6.251, 8.828], [9.445, 6.789, 10.942], [9.932, 10.189, 9.834]]}}, "run_times": ["melt and quench on the learned potential PET-MAD-S 1.6 (with VASP's single points, to correct its pressure), 6 runs (99 to 102 atoms): 5,709 to 7,127 s each on 4 vCPUs (AMD EPYC).", "r²SCAN+rVV10 relaxation in VASP, 6 runs (99 to 102 atoms): 304 to 971 s each on 16 vCPUs (AMD EPYC).", "r²SCAN response to a field in VASP, 4 runs (99 to 102 atoms): 1,502 to 1,985 s each on 16 vCPUs (AMD EPYC).", "r²SCAN response to a field in VASP (again, by damped steps, as the Born charges had missed their sum rule) (99 atoms): 3,483 s on 16 vCPUs (AMD EPYC).", "r²SCAN+rVV10 force constants in VASP, 4 runs (99 to 102 atoms): 409 to 1,217 s each on 16 vCPUs (AMD EPYC).", "r²SCAN+rVV10 elastic constants in VASP, 6 runs (99 to 102 atoms): 888 to 1,549 s each on 16 vCPUs (AMD EPYC, Intel Xeon).", "HSE06 levels in VASP, 4 runs (99 to 102 atoms): 180 to 236 s each on 16 vCPUs (AMD EPYC).", "r²SCAN optical spectrum in VASP, 4 runs (99 to 102 atoms): 550 to 723 s each on 16 vCPUs (AMD EPYC, Intel Xeon)."]}